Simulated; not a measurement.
{"formula": "MoO(P2O7)", "space_group": "P2_1/c", "property": "Bader charges", "method": {"name": "r²SCAN, with Bader's analysis of the density", "program": "our DFT code", "known_error": "In our tests on over 100 crystals, our DFT code's and VASP's mean charges of an element differed by 0.01 e in the median, and by about 0.3 e at most, in perchlorates, where our DFT code's match a calculation with all the electrons."}, "notes": ["Sites are numbered by element in the order of the structure's list, and are given only where an element's atoms differ by 0.05 e or more.", "A Bader charge is not an oxidation state: in a salt it's usually smaller, and in an alloy it also counts how the atoms share the space.", "Our own script averages the atoms' charges, and gives any maximum of the density on a bond between two like atoms of a non-metal or metalloid to those atoms.", "The remaining notes are on the crystal's structure and ground state.", "The gap in r²SCAN is typically 20 to 30% too narrow, by our tests."], "structure": {"cell": {"a": 4.84, "b": 12.853, "c": 10.963, "beta": 110.41}, "sites": [["Mo", "4e", 0.0961, 0.0639, 0.2827], ["P", "4e", 0.3187, 0.0945, 0.6173], ["P", "4e", 0.3879, 0.7401, 0.2046], ["O", "4e", 0.1071, 0.0458, 0.1355], ["O", "4e", 0.1068, 0.0968, 0.4811], ["O", "4e", 0.1968, 0.0394, 0.7135], ["O", "4e", 0.1998, 0.6691, 0.2625], ["O", "4e", 0.2245, 0.682, 0.6111], ["O", "4e", 0.4157, 0.1638, 0.3392], ["O", "4e", 0.3782, 0.2112, 0.6642], ["O", "4e", 0.3843, 0.5454, 0.87]], "relaxed_in": "r²SCAN", "starting_structure": "a calculated one from the Materials Project"}, "values": {"mean_charges_e": {"Mo": 2.92, "P": 3.88, "O": -1.33}, "charges_of_unlike_sites_e": {"P1": 3.91, "P2": 3.85, "O1": -0.62, "O2": -1.5, "O3": -1.38, "O4": -1.33, "O5": -1.47, "O6": -1.38, "O7": -1.58, "O8": -1.42}, "mean_basin_volumes_Å3": {"Mo": 8.8, "P": 2.9, "O": 16.3}}, "ground_state": {"method": "r²SCAN", "program": "our DFT code", "energy_above_hull_meV_per_atom": 23, "magnetic_order": "none"}, "notes_on_the_results": {"notes": ["The basins leave out 10% of the cell, where the density is under 0.001 electrons per bohr³.", "The remaining notes are on the crystal's structure and ground state.", "The crystal lies 23 meV per atom above another structure of this formula, one from the Materials Project in space group P2_12_12."]}, "run_times": {"this_property": ["Our DFT code, r²SCAN single point with Bader charges (44 atoms, 64 k-points): 56 s on 16 vCPUs (Intel Xeon)."]}}